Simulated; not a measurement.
{"series": "The ions of COIₙ, in the gas", "what_changes": "the number of I ligands, n", "about": "These values are gathered from the members' own records, and the series may have further members that aren't given here. A pair of members is compared in the methods that have both. The methods disagree on it if two put it in opposite orders, each by more than any stated margin, and it's otherwise too close to tell if one is within that margin. Signs are counted likewise. A percentage is null where the mean size is within the margin. Agreement between methods doesn't show that they're right.", "quantities": [{"quantity": "the vertical ionisation energy, in eV", "methods_and_checks": ["Single points in PySCF, in a triple-zeta basis with diffuse functions (quadruple zeta for CCSD(T)), on ωB97X-D3(BJ) structures, with a shared spin–orbit shift and, unless the value is vertical, zero-point energy. A member may never have been made. The check that follows covers only the members that are marked as within it. On 58 measured vertical ionisation energies of main-group molecules (all closed-shell, and mostly halides, hydrides and organics), ωB97M-V is off by a mean of 0.14 eV (1.3%), which passes the limit of 3% that was set beforehand, as do its trends."], "members": [{"member": "CO", "note": "It's within the check.", "ωB97M-V": 14.23, "PBE0-D3(BJ)": 14.0, "r²SCAN-D4": 13.84, "B2GP-PLYP-D3(BJ)": 14.03, "CCSD(T)": 13.99}, {"member": "COI2", "note": "It's within the check.", "ωB97M-V": 9.76, "PBE0-D3(BJ)": 9.5, "r²SCAN-D4": 9.37, "B2GP-PLYP-D3(BJ)": 9.58, "CCSD(T)": 9.65}], "agreement": {"margin": 0.05, "all methods": {"on_each_member's_sign": {"agree": 2, "disagree": 0}, "on_each_pair's_order": {"agree": 1, "disagree": 0}}, "PBE0-D3(BJ) against ωB97M-V": {"on_each_member's_sign": {"agree": 2, "disagree": 0}, "on_each_pair's_order": {"agree": 1, "disagree": 0}, "mean_difference": -0.245, "mean_absolute_difference_as_percent_of_the_mean_size": 2.0, "mean_absolute_difference_in_changes_between_members_as_percent_of_their_mean_size": 0.7}, "r²SCAN-D4 against ωB97M-V": {"on_each_member's_sign": {"agree": 2, "disagree": 0}, "on_each_pair's_order": {"agree": 1, "disagree": 0}, "mean_difference": -0.39, "mean_absolute_difference_as_percent_of_the_mean_size": 3.3, "mean_absolute_difference_in_changes_between_members_as_percent_of_their_mean_size": 0.0}, "B2GP-PLYP-D3(BJ) against ωB97M-V": {"on_each_member's_sign": {"agree": 2, "disagree": 0}, "on_each_pair's_order": {"agree": 1, "disagree": 0}, "mean_difference": -0.19, "mean_absolute_difference_as_percent_of_the_mean_size": 1.6, "mean_absolute_difference_in_changes_between_members_as_percent_of_their_mean_size": 0.4}, "CCSD(T) against ωB97M-V": {"on_each_member's_sign": {"agree": 2, "disagree": 0}, "on_each_pair's_order": {"agree": 1, "disagree": 0}, "mean_difference": -0.175, "mean_absolute_difference_as_percent_of_the_mean_size": 1.5, "mean_absolute_difference_in_changes_between_members_as_percent_of_their_mean_size": 2.9}}}, {"quantity": "the adiabatic ionisation energy, in eV", "methods_and_checks": ["Single points in PySCF, in a triple-zeta basis with diffuse functions (quadruple zeta for CCSD(T)), on ωB97X-D3(BJ) structures, with a shared spin–orbit shift and, unless the value is vertical, zero-point energy. A member may never have been made. Each ion has the lowest form that any start reached. Other isomers weren't searched for, and may lie lower. The check that follows covers only the members that are marked as within it. On 34 measured adiabatic ionisation energies of main-group molecules (mostly small hydrides, halides and alkyls, and none of Ga, In, Sn or Zn), ωB97M-V is off by a mean of 0.16 eV (1.6%), which passes the limit of 3% that was set beforehand, as do its trends."], "members": [{"member": "CO", "note": "It's within the check.", "ωB97M-V": 14.21, "PBE0-D3(BJ)": 13.98, "r²SCAN-D4": 13.83, "B2GP-PLYP-D3(BJ)": 14.03, "CCSD(T)": 14.0}, {"member": "COI2", "note": "COI2⁺ has 1 stretched or broken C–I bond (3.51 Å). Without the long bond, its pieces are CIO (Hirshfeld charge +0.91) and I (Hirshfeld charge +0.09). So this value isn't comparable with an intact ion's. The methods disagree on the form of COI2⁺: another is lower in r²SCAN-D4, by up to 0.17 eV. In PBE0-D3(BJ) and r²SCAN-D4 the adiabatic ionisation energy is above the vertical one, by up to 0.30 eV in electronic energy, which a method's own lowest structures and states couldn't give. These are single points on ωB97X-D3(BJ)'s, so at least one of the two values is poor there.", "ωB97M-V": 9.23, "PBE0-D3(BJ)": 9.52, "r²SCAN-D4": 9.56, "B2GP-PLYP-D3(BJ)": 9.3, "CCSD(T)": 9.27}], "agreement": {"margin": 0.05, "all methods": {"on_each_member's_sign": {"agree": 2, "disagree": 0}, "on_each_pair's_order": {"agree": 1, "disagree": 0}}, "PBE0-D3(BJ) against ωB97M-V": {"on_each_member's_sign": {"agree": 2, "disagree": 0}, "on_each_pair's_order": {"agree": 1, "disagree": 0}, "mean_difference": 0.03, "mean_absolute_difference_as_percent_of_the_mean_size": 2.2, "mean_absolute_difference_in_changes_between_members_as_percent_of_their_mean_size": 10.4}, "r²SCAN-D4 against ωB97M-V": {"on_each_member's_sign": {"agree": 2, "disagree": 0}, "on_each_pair's_order": {"agree": 1, "disagree": 0}, "mean_difference": -0.025, "mean_absolute_difference_as_percent_of_the_mean_size": 3.0, "mean_absolute_difference_in_changes_between_members_as_percent_of_their_mean_size": 14.3}, "B2GP-PLYP-D3(BJ) against ωB97M-V": {"on_each_member's_sign": {"agree": 2, "disagree": 0}, "on_each_pair's_order": {"agree": 1, "disagree": 0}, "mean_difference": -0.055, "mean_absolute_difference_as_percent_of_the_mean_size": 1.1, "mean_absolute_difference_in_changes_between_members_as_percent_of_their_mean_size": 5.0}, "CCSD(T) against ωB97M-V": {"on_each_member's_sign": {"agree": 2, "disagree": 0}, "on_each_pair's_order": {"agree": 1, "disagree": 0}, "mean_difference": -0.085, "mean_absolute_difference_as_percent_of_the_mean_size": 1.1, "mean_absolute_difference_in_changes_between_members_as_percent_of_their_mean_size": 5.0}}}, {"quantity": "the peak of the total cross section for ionisation by electrons, in Å²", "methods_and_checks": ["The binary-encounter-Bethe (BEB) model, on PySCF's Hartree–Fock orbitals with its threshold moved to DFT's ionisation energy, or on G₀W₀'s levels from ωB97X-D3(BJ). Both have core potentials beyond Ne. On 13 measured peak cross sections of main-group molecules (etchants, CO2 and halides of Si, Ga, Ge and Sn), BEB on Hartree–Fock's levels is off by a mean of 1.54 Å² (20.6%), and it misses the limits that were set beforehand (20% in values, 50% in their differences, and 85% of those with the right sign). On those 13, BEB on G₀W₀'s levels is off by 22.7%, and misses the limits too. On 7 more (alcohols, oxides of nitrogen and C2H2), which are too few to judge, the two are off by 12.5% and 20.6%, or 16.1% and 19.5% with a rough value for SiMe4."], "members": [{"member": "CO", "BEB on Hartree–Fock's levels": 2.62, "BEB on G₀W₀'s levels": 2.76}, {"member": "COI2", "BEB on Hartree–Fock's levels": 12.3, "BEB on G₀W₀'s levels": 13.5}], "agreement": {"BEB on G₀W₀'s levels against BEB on Hartree–Fock's levels": {"on_each_member's_sign": {"agree": 2, "disagree": 0}, "on_each_pair's_order": {"agree": 1, "disagree": 0}, "mean_difference": 0.67, "mean_absolute_difference_as_percent_of_the_mean_size": 9.0, "mean_absolute_difference_in_changes_between_members_as_percent_of_their_mean_size": 11.0}}}, {"quantity": "the mean static electronic polarisability, in Å³", "methods_and_checks": ["ωB97M-V without its VV10 term, in PySCF, with all electrons in x2c-TZVPPall and diffuse functions. The polarisability is the electronic part alone, from the dipole in small static fields. The check that follows covers only the members that are marked as within it. On 16 measured polarisabilities (of hydrides, halides, three metallocenes and OsO4), ωB97M-V is off by a mean of 0.31 Å³ (3.6%), which passes the limit of 6% that was set beforehand, as do its trends."], "members": [{"member": "CO", "ωB97M-V": 1.97}, {"member": "COI2", "ωB97M-V": 13.2}]}]}